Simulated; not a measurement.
{"formula": "Cu5AgAu4", "space_group": "P4/mmm", "property": "Mössbauer parameters", "of": {"nucleus": "197Au"}, "method": {"name": "r²SCAN", "program": "dft", "known_error": "Those of linear gold(I) were 11 to 38% too small, and those of square-planar gold(III) up to 1.9 mm/s off, most of all where the measured one is near zero."}, "notes": ["Spin–orbit coupling is left out, which can move the gradients at and beside Au. In our tests it moved some heavy elements' by next to nothing, and Bi's in Bi₂Se₃ by over half."], "caution": "Some of these results are doubtful; see the notes after them.", "values": {"sites": {"Au1": {"isomer_shift_mm_per_s": null, "quadrupole_splitting_mm_per_s": 0.68, "Vzz_1e21_V_per_m2": 6.4, "asymmetry": 0, "Vzz_axis": "along c"}, "Au2": {"isomer_shift_mm_per_s": null, "quadrupole_splitting_mm_per_s": 0.57, "Vzz_1e21_V_per_m2": 5.36, "asymmetry": 0, "Vzz_axis": "along c"}}}, "structure": {"cell": {"a": 2.853, "c": 17.821}, "sites": [["Cu", "1a", 0, 0, 0], ["Cu", "2g", 0, 0, 0.2002], ["Cu", "2g", 0, 0, 0.3998], ["Ag", "1d", 0.5, 0.5, 0.5], ["Au", "2h", 0.5, 0.5, 0.1001], ["Au", "2h", 0.5, 0.5, 0.3005]], "relaxed_in": "r²SCAN", "starting_structure": "a calculated one from the Alexandria database"}, "ground_state": {"method": "r²SCAN", "program": "dft", "energy_above_hull_meV_per_atom": 35, "magnetic_order": "none"}, "notes_on_the_results": {"notes": ["The parameters are for atoms at rest. Velocities are for the γ ray of 77.3 keV. The splitting has the sign of eQVzz, for the ground level's tabulated quadrupole moment Q of +547 mb (Stone, IAEA, INDC(NDS)-0833, 2021). A site's number counts its element's sites in the structure's order.", "At Au1 the isomer shift comes out as +1.48 mm/s.", "At Au2 the isomer shift comes out as +1.54 mm/s.", "At Au2, a coarser mesh of k-points changes the quadrupole splitting by 0.03 mm/s.", "By Löwdin's projections in the DFT code, Au1's d orbitals hold 9.76 electrons, and dxy + dx²−y² − (dxz + dyz)/2 − dz² is −0.01, with z along the axis of Vzz; Au2's d orbitals hold 9.76 electrons, and dxy + dx²−y² − (dxz + dyz)/2 − dz² is −0.01, with z along the axis of Vzz. These counts move charge from anions to cations, so they compare only between sites with like neighbours, and to about 0.03 electron. A positive imbalance makes Vzz more positive, but uneven p orbitals, which aren't counted, often outweigh it.", "The isomer shift is against a source in Pt, from the density at the nucleus by a straight line that is fitted to the measured shifts of 12 sites. It misses those by nearly a fifth of their range, so the shift isn't given as a value."]}, "run_times": {"this_property": ["r²SCAN single point with electric field gradients (10 atoms, 2,646 k-points): 41 s on 4 vCPUs (Intel Xeon).", "r²SCAN single point with electric field gradients on a coarser k-mesh as a check (10 atoms, 1,296 k-points): 32 s on 4 vCPUs (Intel Xeon).", "r²SCAN single point (10 atoms, 576 k-points): 59 s on 4 vCPUs (Intel Xeon).", "Together these used 8.8 vCPU-minutes."]}}